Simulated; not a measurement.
{"formula": "Zn3WN4", "space_group": "I-42m", "property": "Seebeck coefficient against doping and temperature", "of": {"carriers": "electrons"}, "method": {"name": "Boltzmann equation at a constant relaxation time, on HSE06's bands with spin–orbit coupling, as our own script fitted them to its levels and r²SCAN's", "program": "The DFT code and BoltzTraP2 26.3.1", "known_error": "In our only tests with gaps over 1 eV in r²SCAN, on three oxides and TiCoSb, whose gaps reach 2.2 eV, it fell short of all 14 measured coefficients, typically by a third."}, "notes": ["BoltzTraP2 interpolated the bands from 221 k-points that symmetry leaves distinct, and misses further points near the edges by about 1 meV.", "Each mass is that of one parabolic band with as many electrons and the same conductivity or Seebeck coefficient.", "The values without an axis are for grains of all orientations side by side.", "While one sign of carrier conducts, the coefficient depends on how the relaxation time changes with energy, and not on its length. The second set of values has scattering in proportion to the density of states, which in doped crystals missed measurements by more, nearly always falling short, and sometimes had the wrong sign.", "Doping only moves the Fermi level in the static crystal's bands, which is crude at 10²¹ per cm³. Phonon drag and polarons are left out, and whether the crystal can be so doped or so heated isn't calculated.", "The remaining notes are on the crystal's structure and ground state.", "The gap in r²SCAN is typically 20 to 30% too narrow, by our tests."], "caution": "The crystal's structure or ground state is in some doubt; see the notes after the results.", "values": {"net_doping_per_cm3": [1e+18, 1e+19, 1e+20, 1e+21], "seebeck_coefficient_microvolt_per_K": {"300 K": [-525, -328, -146, -47], "600 K": [-624, -426, -236, -89], "900 K": [-684, -486, -292, -123]}, "seebeck_coefficient_with_scattering_by_density_of_states_microvolt_per_K": {"300 K": [-478, -282, -97, -30], "600 K": [-558, -360, -170, -52], "900 K": [-614, -416, -224, -73]}, "seebeck_coefficient_by_axis_microvolt_per_K": {"a": {"300 K": [-524, -327, -144, -45], "600 K": [-620, -422, -232, -85], "900 K": [-678, -480, -286, -118]}, "c": {"300 K": [-549, -354, -190, -67], "600 K": [-692, -495, -303, -121], "900 K": [-750, -552, -355, -164]}}, "conductivity_over_relaxation_time_1e18_per_ohm_m_s": {"300 K": [0.037, 0.38, 3.8, 30], "600 K": [0.035, 0.35, 3.5, 30], "900 K": [0.033, 0.32, 3.2, 28]}, "conductivity_over_relaxation_time_by_axis_1e18_per_ohm_m_s": {"a": {"300 K": [0.054, 0.54, 5.4, 41], "600 K": [0.05, 0.5, 4.9, 40], "900 K": [0.045, 0.45, 4.4, 37]}, "c": {"300 K": [0.0041, 0.041, 0.45, 9.1], "600 K": [0.0058, 0.058, 0.63, 9.2], "900 K": [0.0074, 0.074, 0.77, 9.5]}}, "fermi_level_above_the_conduction_band_bottom_eV": {"300 K": [-0.09, -0.03, 0.05, 0.23], "600 K": [-0.24, -0.12, 0.01, 0.22], "900 K": [-0.42, -0.24, -0.05, 0.2]}, "conductivity_mass_in_electron_masses": {"300 K": [0.75, 0.75, 0.75, 0.93], "600 K": [0.8, 0.8, 0.81, 0.95], "900 K": [0.87, 0.87, 0.88, 1.0]}, "seebeck_mass_in_electron_masses": {"300 K": [1.3, 1.3, 1.3, 1.6], "600 K": [1.4, 1.4, 1.4, 1.6], "900 K": [1.5, 1.5, 1.5, 1.6]}, "highest_power_factor_over_relaxation_time_1e10_W_per_m_K2_s": {"300 K": 8.6, "600 K": 26, "900 K": 43}, "doping_at_that_power_factor_per_cm3": {"300 K": 4e+20, "600 K": 5e+20, "900 K": 7e+20}, "seebeck_coefficient_at_that_power_factor_microvolt_per_K": {"300 K": -78, "600 K": -129, "900 K": -145}, "with_a_coefficient_of_at_least_100_microvolt_per_K": {"highest_power_factor_over_relaxation_time_1e10_W_per_m_K2_s": {"300 K": 8.3}, "doping_at_that_power_factor_per_cm3": {"300 K": 2e+20}, "seebeck_coefficient_at_that_power_factor_microvolt_per_K": {"300 K": -101}}, "gap_of_these_bands_eV": 3.31}, "structure": {"cell": {"a": 4.615, "c": 9.114}, "sites": [["Zn", "2a", 0, 0, 0], ["Zn", "4d", 0, 0.5, 0.25], ["W", "2b", 0, 0, 0.5], ["N", "8i", 0.2341, 0.2341, 0.3813]], "relaxed_in": "r²SCAN", "starting_structure": "a calculated one from the Alexandria database"}, "ground_state": {"method": "r²SCAN", "program": "dft", "energy_above_hull_meV_per_atom": 11, "magnetic_order": "none"}, "notes_on_the_results": {"notes": ["The bands are r²SCAN's, corrected by a fit to HSE06's own levels at 46 k-points. Near the edges the fit misses a point that is left out of it by about 6 meV, on average.", "The bands have a gap of 3.31 eV, against a gap of 2.46 eV in r²SCAN with spin–orbit coupling.", "Within 0.3 eV of their bottom, the conduction bands have minima at the zone-boundary point k = (0, 0, 1) (one valley) and at the zone-boundary point k = (0, 0, 1) (one valley, 0.12 eV higher). Here k is in the reciprocal axes of the conventional cell. Valleys with a barrier of under 15 meV between them count as one.", "The highest power factor is sought among the dopings of 10¹⁷ to 10²¹ per cm³ that give the coefficient the carriers' own sign, and leave the Fermi level within 0.5 eV of the gap. At 300 K its coefficient is under 100 μV/K in size, so the carriers' own conduction of heat would leave a poor thermoelectric.", "The remaining notes are on the crystal's structure and ground state.", "The crystal lies 11 meV per atom above another structure of this formula, one from the Materials Project in space group Pmn2_1."]}, "run_times": {"this_property": ["r²SCAN+SOC single point with band energies, 3 runs (8 atoms, 5×5×5 k-mesh): from 8 s (bands at 45 k-points) to 18 s (bands at 157 k-points) on 16 vCPUs (AMD EPYC), summing to 36 s.", "r²SCAN+SOC single point with band energies, 2 runs (8 atoms, 5×5×5 k-mesh): 13 s (bands at 12 k-points) and 15 s (bands at 10 k-points) on 4 vCPUs (AMD EPYC).", "Gaussian-process model of a hybrid's correction to the bands, 3 runs: 1 to 2 s each on 4 vCPUs (AMD EPYC), summing to 4 s.", "HSE06+SOC single point with band energies, 2 runs (8 atoms, 75 k-points, light settings): 64 s (bands at 19 k-points) and 65 s (bands at 15 k-points) on 16 vCPUs (AMD EPYC).", "BoltzTraP2, band interpolation and Boltzmann transport (8 atoms, 14 bands, 221 irreducible k-points): 10 s on 4 vCPUs (AMD EPYC).", "BoltzTraP2, band interpolation and search for valleys (8 atoms, 14 bands, 221 irreducible k-points): 4 s on 4 vCPUs (AMD EPYC).", "Together these used 47 vCPU-minutes."]}}